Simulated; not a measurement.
{"formula": "RuRhZnSi", "space_group": "F-43m", "property": "orbital make-up of the electronic states", "method": {"name": "r²SCAN, with Löwdin's projections of the states", "program": "our DFT code", "known_error": "In our tests on 61 crystals, our DFT code and VASP agreed within 0.05 eV on a centre and 1 point on a share nine times in ten, but another choice of orbitals often changes a share by 10 to 60% of itself, and typically moves a centre by 0.1 eV, or by 0.3 for an early metal's d and 0.7 for a metal's p."}, "notes": ["Our DFT code projects the states on free atoms' orbitals, made orthogonal by Löwdin's method, and our own script averages over energy, so counts and shares are approximate.", "A shell's centre is the mean energy of the middle 80% of its filled states, over all its element's atoms, and its marks are the means around their 10% and 90% points. Its count includes its share of the bonds, so a formally empty shell has one too.", "In our tests against measurement (in arXiv:1505.05245 and arXiv:2007.11150), r²SCAN put the d states of Zn and Cd 1.6 to 3.2 eV too high.", "Energies are from the Fermi level, and states are counted down to −12 eV, or −17 for Zn 3d and Si 3p. A shell may have gaps between its marks, so its centre is a mean and needn't be a level. Weight in a distant band can pull a mark far out, and the centre too.", "Densities of states are of both spins, and are converged to about 5%, except beside narrow peaks and in dips. Those at the Fermi level are averaged over about 0.1 eV, so beside a steep edge they take in its tail.", "The rest of the states lies in shells that aren't named, such as most elements' outer s, or in no orbital, as between the atoms. Most metals' empty p shells aren't projected on, so their neighbours' counts and shares take in part of that weight."], "structure": {"cell": {"a": 5.879}, "sites": [["Ru", "4a", 0, 0, 0], ["Rh", "4b", 0.5, 0.5, 0.5], ["Zn", "4c", 0.25, 0.25, 0.25], ["Si", "4d", 0.75, 0.75, 0.75]], "relaxed_in": "r²SCAN", "starting_structure": "a calculated one from the Alexandria database"}, "values": {"filled_shells": {"Ru 4d": {"electrons_per_atom": 7.7, "centre_eV": -2.42, "lower_mark_eV": -5.9, "upper_mark_eV": -0.7}, "Rh 4d": {"electrons_per_atom": 8.5, "centre_eV": -3.01, "lower_mark_eV": -6.0, "upper_mark_eV": -1.0}, "Zn 3d": {"electrons_per_atom": 9.9, "centre_eV": -7.45, "lower_mark_eV": -7.7, "upper_mark_eV": -6.1}, "Si 3p": {"electrons_per_atom": 2.8, "centre_eV": -4.72, "lower_mark_eV": -7.5, "upper_mark_eV": -1.8}}, "states_at_the_fermi_level_per_eV_per_atom": 0.25, "mean_states_per_eV_per_atom_in_ranges_from_the_fermi_level": {"−1.5 to 0 eV": 0.9, "−0.3 to 0 eV": 0.29, "0 to 0.3 eV": 0.22, "0 to 1.5 eV": 0.23}, "shares_at_the_fermi_level_percent": {"Ru 4d": 47, "Rh 4d": 24, "Si 3p": 11, "Zn 3d": 2, "the rest": 15}, "states_at_the_fermi_level_per_eV_per_atom_of_its_element": {"Ru 4d": 0.46, "Rh 4d": 0.24, "Zn 3d": 0.018, "Si 3p": 0.11}}, "ground_state": {"method": "r²SCAN", "program": "our DFT code", "energy_above_hull_meV_per_atom": 19, "magnetic_order": "none"}, "notes_on_the_results": {"notes": ["Within 1.5 eV of the Fermi level the density of states, per eV and atom and averaged over about 0.1 eV, is highest (1.59) at −1.40 eV. It stays above half of that from −1.53 to −0.53 eV, which reaches beyond those 1.5 eV. Within 1.5 eV of the Fermi level it is lowest (0.16) at +0.75 eV."]}, "run_times": {"this_property": ["Our DFT code, r²SCAN single point with density of states (4 atoms, 11×11×11 k-mesh, 19×19×19 k-mesh for the density of states): 11 s on 4 vCPUs (AMD EPYC)."]}}